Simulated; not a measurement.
{"formula": "TiMo2Cr", "space_group": "F-43m", "property": "optical response and colour of a metal", "method": {"name": "r²SCAN", "program": "dft", "known_error": "In our tests on 21 metals, its reflectance near 633 nm missed the measured one by 4 percentage points in the median, but by 19 to 28 in copper, TiN and AuAl₂, and in an earlier test by 38 in VN."}, "notes": ["The spectrum is that of independent particles, without local fields or spin–orbit coupling. The free electrons' damping isn't calculated, but taken as 0.1 eV. The transitions between bands are smeared by 0.1 eV, and their lifetimes, which would smooth peaks and dips, are left out.", "A reflectance is a flat surface's at normal incidence, and the colour is that of its mirror reflection in daylight. They and ε are means over polarisations. The film is free-standing and has that mean ε, and the sunlight is AM1.5G. The sphere is far smaller than the wavelength, and a value for a range is a mean over photon energy. The dip is the lowest clear local minimum from 390 to 750 nm, and its place is only rough.", "These are the figures of the magnetic order that is given, and can change much with that order. The plasma energy and colour can be far off if the moments are false. Its magnetic order, with its orbitals, has less symmetry than the structure, and so adds to any difference between polarisations. Domains, or warmth, would average that part out.", "The lowest plasmon is taken as the first energy at which ε₁ rises through zero with an ε₂ under 2, or under 5 if that zero is sharp. The strongest peak of energy loss can lie far higher. Over 8 eV ε₁ often grazes zero, so the plasmon can be many eV wide, and another zero could have counted. Its energy hasn't been tested against measurement.", "The remaining notes are on the crystal's structure and ground state.", "r²SCAN puts the magnetic metals Cr, Fe and Co too low in energy beside many of their compounds, so one that has been made can seem unstable, most of all where that element is among its competing phases.", "r²SCAN can give a metal moments that are too large, or that the real one lacks, and can choose the wrong order."], "caution": "The crystal's structure or ground state is in some doubt; see the notes after the results.", "values": {"unscreened_plasma_energy_of_free_electrons_eV": 5.36, "lowest_plasmon_eV": 10.73, "interband_onset_eV": null, "reflectance_percent": {"450 nm": 57, "550 nm": 60, "633 nm": 60, "650 nm": 61}, "permittivity_at_633_nm": {"ε1": 0.72, "ε2": 32}, "dip_in_reflectance": {"wavelength_nm": 440, "reflectance_percent": 57}, "interband_ε2": {"0.5 eV": 87, "0.75 eV": 57, "1 eV": 47, "1.25 eV": 37, "1.5 eV": 33, "2 eV": 31, "3 eV": 26, "5 eV": 15}, "colour_CIELAB": {"L*": 82, "a*": 0, "b*": 3, "C*": 3}, "sunlight_absorbed_by_an_opaque_piece_percent": 36, "daylight_through_a_10_nm_film_percent": 14, "width_of_hyperbolic_range_eV": null, "absorption_of_a_small_sphere_in_water_um2_per_um3": {"400 to 700 nm": 9.4, "700 to 1350 nm": 3.8}, "mean_interband_ε2_from_800_to_2500_nm": 48}, "structure": {"cell": {"a": 6.195}, "sites": [["Ti", "4a", 0, 0, 0], ["Mo", "4b", 0.5, 0.5, 0.5], ["Mo", "4c", 0.25, 0.25, 0.25], ["Cr", "4d", 0.75, 0.75, 0.75]], "relaxed_in": "r²SCAN", "starting_structure": "a calculated one from the Open Quantum Materials Database"}, "ground_state": {"method": "r²SCAN", "program": "dft", "energy_above_hull_meV_per_atom": 133, "magnetic_order": "antiferromagnetic"}, "notes_on_the_results": {"notes": ["The mean ε₁ first rises through zero at 1.54 eV, but with an ε₂ of 34 that is too damped to count as a plasmon. The lowest zero that is sharp, or has little loss, is the plasmon at 10.73 eV.", "The mean ε₂ of the transitions between bands is already over 1 at 0.3 eV, the lowest energy that is looked at, so no onset is given. A clear window, in which it stays under 1 just above the plasmon, is looked for only where the plasmon lies under 5 eV.", "At 633 nm, by axis, ε is −1.4 + 35i along c, 1.8 + 30i along b and 1.8 + 30i along a. Depending on the polarisation, the reflectance runs from 59 to 63%, a contrast of 4 points.", "The absorption of a small sphere of it in water has no strong, clear peak between 0.5 and 5 eV, but rises to 30 μm² per μm³ by 5 eV. The sphere's plasmon needs ε₁ near −3.5 and a small ε₂.", "From 1.83 eV to 2.28 eV, ε₁ is negative for one polarisation and positive for another, and that is the widest of several such stretches. But to count as hyperbolic it has to be larger in size than ε₂ in both, and no such range is 0.05 eV wide. Within that stretch it comes nearest at 2.02 eV, where ε is −1.8 + 34i along c and 1.6 + 31i along b.", "The order of its spins splits polarisations that the structure makes alike, so its contrast between polarisations and any hyperbolic range may owe something to that order, and aren't given as values.", "The remaining notes are on the crystal's structure and ground state.", "In its magnetic order, a distortion strains the crystal by up to 0.6%, which is averaged out in the structure that is given."]}, "run_times": {"this_property": ["r²SCAN single point with independent-particle optics (8 atoms, 2,048 k-points, 133 bands, k·p interpolation between the k-points, spin-polarised): 67 s on 16 vCPUs (AMD EPYC)."]}}